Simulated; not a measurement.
{"formula": "K3InBr4", "space_group": "I4/mmm", "property": "relaxed structure and formation energy", "method": {"name": "r²SCAN+rVV10", "program": "dft"}, "notes": ["A learned potential took the relaxation's first steps, and DFT finished it. No distortion of lower symmetry was looked for, except any that an order of spins or orbitals brings, so the crystal may be unstable against one.", "The hull is built from a list of measured and predicted phases of these elements, in the same method. Most of those were relaxed by a learned potential and then loosely by DFT, which in a few left the potential's cell as it was.", "A label such as K1 counts that element's sites, in the structure's order.", "The formation energy is relative to bcc K, fcc In and solid Br₂.", "Our list of phases has no other structure of this formula, so none was compared.", "The gap of a halide in r²SCAN+rVV10 is typically 25 to 35% too narrow, by our tests."], "structure": {"cell": {"a": 6.537, "c": 13.107}, "sites": [["K", "2a", 0, 0, 0], ["K", "4d", 0, 0.5, 0.25], ["In", "2b", 0, 0, 0.5], ["Br", "4c", 0, 0.5, 0], ["Br", "4e", 0, 0, 0.248]], "relaxed_in": "r²SCAN+rVV10", "before_relaxation": {"source": "a calculated one from the Alexandria database", "space_group": "I4/mmm", "cell": {"a": 6.682, "c": 13.392}, "sites": [["K", "2a", 0, 0, 0], ["K", "4d", 0, 0.5, 0.25], ["In", "2b", 0, 0, 0.5], ["Br", "4c", 0, 0.5, 0], ["Br", "4e", 0, 0, 0.2495]]}}, "values": {"formation_energy_eV_per_atom": -1.653, "energy_above_hull_meV_per_atom": 17, "cohesive_energy_eV_per_atom": 3.07, "band_gap_eV": 2.56, "gap_is_direct": false, "least_direct_gap_eV": 2.57, "density_g_per_cm3": 3.27, "volume_Å3_per_atom": 35.01, "magnetic_order": "none", "dimensions_of_bonding": 3, "is_polar": false, "nearest_neighbours_Å": {"K–Br": 3.25, "In–Br": 3.27}, "neighbours": {"K1": "6 Br (2 at 3.25 and 4 at 3.27 Å) [KBr₆ octahedron]", "K2": "6 Br (4 at 3.27 and 2 at 3.28 Å) [KBr₆ octahedron]", "In": "6 Br (4 at 3.27 and 2 at 3.30 Å) [InBr₆ octahedron]", "Br1": "4 K (2 at 3.27 and 2 at 3.28 Å) and 2 In at 3.27 Å", "Br2": "5 K (1 at 3.25 and 4 at 3.27 Å) and 1 In at 3.30 Å"}, "lowest_mixture_of_other_formulas": [{"formula": "KBr", "space_group": "Fm-3m", "share_of_atoms": 0.75, "formation_energy_eV_per_atom": -1.979, "structure_is_from": "the Materials Project"}, {"formula": "InBr", "space_group": "Cmcm", "share_of_atoms": 0.25, "formation_energy_eV_per_atom": -0.741, "structure_is_from": "the Materials Project"}], "energy_above_that_mixture_meV_per_atom": 17}, "notes_on_the_results": {"notes": ["Through its 6 Br, In shares corners with 4 In (In–Br–In 180°). That count leaves out K.", "The relaxed crystal is itself among the listed phases, one from Alexandria.", "No moments survive from a start with parallel spins.", "The band gap is indirect, from the zone-boundary point k = (0.5, 0.5, 0.5) to the zone-boundary point k = (0.5, 0.5, 0). At their nearest, the two edges' k-points lie 0.24 Å⁻¹ apart. The least direct gap lies at the zone-boundary point k = (0.5, 0.5, 0). Here k is in the reciprocal axes of the conventional cell."], "on_the_method": {"known_error": "On compounds with a large volume per atom in our tests, it missed measured formation enthalpies by 0.06 eV per atom and volumes by 1.7% on average. Its competing phases and elements may have used any of our builds. Put on one zero, their energies agreed within 0.13 meV per atom in nine of ten, but about one magnetic run in fifty ended in another state."}}, "run_times": {"relaxation_and_ground_state": ["The learned potential PET-MAD, first guess at the structure, which DFT may not use (8 atoms): 12 s on 4 vCPUs (AMD EPYC).", "r²SCAN+rVV10 single point (8 atoms, 32 k-points, spin-polarised): 8 s on 4 vCPUs (Intel Xeon).", "r²SCAN+rVV10 relaxation (8 atoms, 32 k-points, 5 steps): 9 s on 4 vCPUs (Intel Xeon).", "r²SCAN+rVV10 relaxation (8 atoms, 147 k-points, 4 steps): 9 s on 16 vCPUs (Intel Xeon).", "r²SCAN+rVV10 single point with band energies, 2 runs (8 atoms, 32 k-points): 10 s (bands at 18 k-points) and 17 s (bands at 41 k-points) on 4 vCPUs (Intel Xeon).", "Together these used 6.1 vCPU-minutes."]}}